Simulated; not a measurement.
{"formula": "Zn2Sn2Sb3As", "space_group": "C2", "property": "surface energy and band edges", "of": {"face": "(1 0 0)", "terminations": ["2 Sb, with ZnSn at 1.60 Å beneath it as cut", "ZnSn, with SbAs at 1.49 Å beneath it as cut"]}, "method": {"name": "r²SCAN+rVV10 on a slab", "program": "dft"}, "notes": ["The cut breaks 5.3 Sn–Sb (2.80 to 2.81 Å) and 5.3 Zn–Sb (2.62 Å) bonds per nm², for the two new faces together.", "The slab's two sides differ, so its energy and stress are their means, and any pair of numbers is in the order of the terminations.", "The slab is bare and stoichiometric. A learned potential (PET-OMat) chose its cut.", "The values leave out spin–orbit coupling.", "The remaining notes are on the crystal's structure and ground state.", "With spin–orbit coupling a gap in r²SCAN+rVV10 is usually too narrow, so it needn't be nearer the real one than the gap without."], "caution": "Some of these results are doubtful; see the notes after them.", "structure": {"cell": {"a": 13.814, "b": 6.173, "c": 6.169, "beta": 116.41}, "sites": [["Zn", "4c", 0.1188, 0, 0.8542], ["Sn", "4c", 0.1221, 0.5256, 0.3826], ["Sb", "2a", 0, 0.2395, 0], ["Sb", "4c", 0.2496, 0.2633, 0.7794], ["As", "2b", 0, 0.7847, 0.5]], "relaxed_in": "r²SCAN+rVV10", "starting_structure": "a calculated one from the Open Quantum Materials Database", "slab": {"atoms": 32, "thickness_A": 24.7, "surface_cell": {"a": 6.17, "b": 6.17, "gamma": 90.0}}}, "values": {"mean_surface_energy_J_per_m2": null, "ionisation_energy_eV": null, "electron_affinity_eV": null}, "ground_state": {"method": "r²SCAN+rVV10", "program": "dft", "energy_above_hull_meV_per_atom": 11, "magnetic_order": "none"}, "notes_on_the_results": {"notes": ["As cut, the slab seems to have an electric field inside, from a polar cut or from charge that passes between its sides, and it wasn't relaxed. Another termination of this face needn't have one. Such a field tilts a slab's levels, and makes its energy depend on its thickness. So its figures are unreliable, and none is given as a value.", "The remaining notes are on the crystal's structure and ground state.", "In r²SCAN+rVV10, a gap as narrow as this crystal's is often half the real one, or less."], "on_the_method": {"known_error": "None applies, since it gives no value."}}, "run_times": {"this_property": ["The learned potential PET-OMat, first guess at the structure, which DFT may not use (8 atoms): 8 s on 4 vCPUs (AMD EPYC).", "The learned potential PET-OMat, screening and relaxations of candidate slabs, 4 runs (at most 128 atoms): from 42 s (1 face) to 3.1 min (15 faces) on 16 vCPUs, summing to 6.2 min.", "r²SCAN+rVV10 single point, 34 runs: from 15 s (16 atoms, 90 k-points) to 4.7 min (64 atoms, 36 k-points, cell with vacuum) on 16 vCPUs (AMD EPYC), summing to 46 min.", "r²SCAN+rVV10 single point, 4 runs (8 atoms): from 25 s (140 k-points) to 32 s (160 k-points) on 4 vCPUs (AMD EPYC), summing to 1.8 min.", "r²SCAN+rVV10 relaxation in a fixed cell, 13 runs (cell with vacuum): from 36 s (24 atoms, 12 k-points, 6 steps) to 5.5 min (64 atoms, 18 k-points, 8 steps) on 16 vCPUs (AMD EPYC), summing to 24 min.", "HSE06 single point with band energies, 2 runs (8 atoms, 75 k-points): 42 s (bands at 5 k-points) and 48 s (bands at 3 k-points) on 16 vCPUs (AMD EPYC).", "r²SCAN+rVV10 single point with band energies (8 atoms, 75 k-points, bands at 1 k-point): 12 s on 4 vCPUs (AMD EPYC).", "r²SCAN+rVV10 single point with band energies, 2 runs (64 atoms, 15 k-points, bands at 14 k-points, cell with vacuum): 2.5 to 3.0 min each on 16 vCPUs (AMD EPYC).", "HSE06 single point, 5 runs (cell with vacuum): from 1.7 min (24 atoms, 12 k-points) to 10 min (48 atoms, 8 k-points) on 16 vCPUs (AMD EPYC), summing to 23 min.", "Together these used 28 vCPU-hours.", "These runs were for 8 cuts of its faces together."]}}